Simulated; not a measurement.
{"formula": "Ce4Co2Sn5", "space_group": "C2/m", "property": "altermagnetism and spin splitting", "method": {"name": "r²SCAN", "program": "dft", "known_error": "Its classing of a given order agreed with a second analysis for all 137 antiferromagnets in our tests, so it is as sure as the calculated order and structure."}, "notes": ["The values leave out spin–orbit coupling.", "The remaining notes are on the crystal's structure and ground state.", "r²SCAN leaves the 4f electron of trivalent Ce at the Fermi level, which can make an insulator a metal. A partly filled 4f shell has several states in r²SCAN, and a calculation can end in one that is up to 0.1 eV per atom above the lowest. r²SCAN puts the magnetic metals Cr, Fe and Co too low in energy beside many of their compounds, so one that has been made can seem unstable, most of all where that element is among its competing phases.", "r²SCAN can give a metal moments that are too large, or that the real one lacks, and can choose the wrong order."], "caution": "The crystal's structure or ground state is in some doubt; see the notes after the results.", "structure": {"cell": {"a": 14.241, "b": 4.553, "c": 11.079, "beta": 128.37}, "sites": [["Ce", "4i", 0.0666, 0, 0.7221], ["Ce", "4i", 0.3319, 0, 0.7178], ["Co", "4i", 0.231, 0, 0.1474], ["Sn", "2a", 0, 0, 0], ["Sn", "4i", 0.3482, 0, 0.0225], ["Sn", "4i", 0.3754, 0, 0.4499]], "relaxed_in": "r²SCAN", "starting_structure": "a calculated one from the Materials Project"}, "values": {"is_altermagnet": false}, "ground_state": {"method": "r²SCAN", "program": "dft", "energy_above_hull_meV_per_atom": 42, "magnetic_order": "antiferromagnetic", "kind_of_order_is_decided_in_this_method": false}, "notes_on_the_results": {"notes": ["In the calculated order, Co spins are opposed in half of the Co–Co pairs at 4.28 Å and in all at 4.55 Å. In the calculated order, Ce spins are parallel out to 3.81 Å, and opposed in half of the Ce1–Ce2 pairs at 4.02 Å and in all of the Ce1–Ce1 pairs at 4.03 Å. An element's sites are numbered as they come in the structure. The real crystal's pattern can be another.", "It isn't an altermagnet, since a translation takes one spin's atoms to the other's, which makes the two spins' bands the same at every k-point. None of the orders that were searched is one.", "The remaining notes are on the crystal's structure and ground state.", "The magnetic order is undecided, since the lowest states are too close to rank with confidence.", "In its magnetic order, a distortion strains the crystal by up to 0.3% and shifts atoms by up to 0.01 Å, which is averaged out in the structure that is given."]}}